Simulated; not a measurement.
{"formula": "Ti5C4N", "space_group": "R-3m", "property": "optical response and colour of a metal", "method": {"name": "r²SCAN", "program": "dft", "known_error": "In our tests on 21 metals, its reflectance near 633 nm missed the measured one by 4 percentage points in the median, but by 19 to 28 in copper, TiN and AuAl₂, and in an earlier test by 38 in VN."}, "notes": ["The spectrum is that of independent particles, without local fields or spin–orbit coupling. The free electrons' damping isn't calculated, but taken as 0.1 eV. The transitions between bands are smeared by 0.1 eV, and their lifetimes, which would smooth peaks and dips, are left out.", "A reflectance is a flat surface's at normal incidence, and the colour is that of its mirror reflection in daylight. They and ε are means over polarisations. The film is free-standing and has that mean ε, and the sunlight is AM1.5G. The sphere is far smaller than the wavelength, and a value for a range is a mean over photon energy.", "The lowest plasmon is taken as the first energy at which ε₁ rises through zero with an ε₂ under 2, or under 5 if that zero is sharp. The strongest peak of energy loss can lie far higher. Over 8 eV ε₁ often grazes zero, so the plasmon can be many eV wide, and another zero could have counted. Its energy hasn't been tested against measurement."], "caution": "The crystal's structure or ground state is in some doubt; see the notes after the results.", "structure": {"cell": {"a": 3.049, "c": 37.266}, "sites": [["Ti", "3a", 0, 0, 0], ["Ti", "6c", 0, 0, 0.2006], ["Ti", "6c", 0, 0, 0.3996], ["C", "6c", 0, 0, 0.1011], ["C", "6c", 0, 0, 0.2997], ["N", "3b", 0, 0, 0.5]], "relaxed_in": "r²SCAN", "starting_structure": "a calculated one, made by putting other elements into a structure from the Materials Project or the Crystallography Open Database and relaxing it with the learned potential PET-OMat"}, "values": {"unscreened_plasma_energy_of_free_electrons_eV": 4.2, "least_unscreened_plasma_energy_over_polarisations_eV": 3.67, "polarisation_of_plasmon_and_onset": "across c", "lowest_plasmon_eV": 12.16, "interband_onset_eV": null, "reflectance_percent": {"450 nm": 45, "550 nm": 46, "633 nm": 46, "650 nm": 45}, "permittivity_at_633_nm": {"ε1": 12, "ε2": 17}, "interband_ε2": {"0.5 eV": 31, "0.75 eV": 19, "1 eV": 14, "1.25 eV": 10, "1.5 eV": 11, "2 eV": 17, "3 eV": 15, "5 eV": 11}, "colour_CIELAB": {"L*": 74, "a*": -1, "b*": 2, "C*": 2}, "sunlight_absorbed_by_an_opaque_piece_percent": 52, "daylight_through_a_10_nm_film_percent": 25, "width_of_hyperbolic_range_eV": 0.0, "absorption_of_a_small_sphere_in_water_um2_per_um3": {"400 to 700 nm": 11, "700 to 1350 nm": 7.5}, "mean_interband_ε2_from_800_to_2500_nm": 15}, "ground_state": {"method": "r²SCAN", "program": "dft", "energy_above_hull_meV_per_atom": 8, "magnetic_order": "none"}, "notes_on_the_results": {"notes": ["The free electrons' plasma energy is 4.20 eV (4.4 across c and 3.7 along c). The plasmon is given for light polarised across c, where the crystal conducts best. That polarisation's ε₁ first rises through zero at 1.14 eV, but with an ε₂ of 11 that is too damped to count as a plasmon. The lowest zero that is sharp, or has little loss, is the plasmon at 12.16 eV.", "Up to 8 eV, the mean ε₂ of the transitions between bands has a local peak of 18 at 2.2 eV. For light polarised across c, the ε₂ of the transitions between bands is already over 1 at 0.3 eV, the lowest energy that is looked at, so no onset is given. A clear window, in which it stays under 1 just above the plasmon, is looked for only where the plasmon lies under 5 eV.", "At 633 nm, depending on the polarisation, it reflects 47% across c and 43% along c, a contrast of 4 points.", "Between 0.5 and 5 eV, a small sphere of it in water absorbs with its most prominent peak at 1.16 eV, where its cross-section for each volume is 9.8 μm² per μm³ and ε is 0.77 + 11i for the polarisation that absorbs most. By 5 eV that cross-section has risen further, to 39. The sphere's plasmon needs ε₁ near −3.5 and a small ε₂.", "From 1.15 eV to 1.24 eV, ε₁ is negative for one polarisation and positive for another, and that is the widest of several such stretches. But to count as hyperbolic it has to be larger in size than ε₂ in both, and no such range is 0.05 eV wide. Within that stretch it comes nearest at 1.18 eV, where ε is 1.6 + 11i across c and −2.1 + 13i along c.", "The remaining notes are on the crystal's structure and ground state.", "The crystal lies 8 meV per atom above another structure of this formula, one from Alexandria in space group Immm."]}, "run_times": {"this_property": ["r²SCAN single point with independent-particle optics (10 atoms, 675 k-points, 60 empty bands): 11 min on 4 vCPUs (AMD EPYC)."]}}